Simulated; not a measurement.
{"step": "MoHCp2* → MoH(Cp)* + (Cp)*", "abbreviations": {"Cp": "cyclopentadienyl, C5H5"}, "face": "β-Mo₂N(001)", "about": "Part of a network of reactions for the thermal atomic layer deposition of Mo2N on itself. The slab was cut from the crystal at rev-vdW-DF2's lattice (a = 4.244, c = 7.987 Å), and is 10.3 Å thick, with its lowest 67% of atoms held and Mo and N outermost. In rev-vdW-DF2 it had the lowest surface energy of 12 endings with the film's own formula, of 8 low-index faces that aren't polar, each in its smallest cell. In rev-vdW-DF2's tests of this slab with Cl, CO and an adatom, a finer k-mesh than the energies' moved an energy of adsorption by up to 0.03 eV (1.3%), a wider cell (where the site was the same) by 0.01 eV (0.4%), and more held layers by 0.01 eV (0.6%), where the percentages are of those energies' mean size. In rev-vdW-DF2 3.5% of the bulk crystal's phonon modes are imaginary, down to 125i cm⁻¹, so it may distort, though this slab didn't. By that functional's static energies this ending would take up more N wherever the film is stable, so a lone fragment here binds to a face that would probably be partly covered. Vibrations are taken on a rigid slab, so by the reduced mass the stretch of a bond to one of its N, other than H's, can be a quarter or more too low. The film is taken to be this form of the crystal, though it may grow in another, or be amorphous.", "method": "Plane-wave PAW DFT in our DFT code. rev-vdW-DF2 made the structures and vibrations, from starts that learned potentials proposed, and r²SCAN+rVV10, optB88-vdW and RPBE are single points on those structures. optB88-vdW is close kin to rev-vdW-DF2, so their agreement shows little, and RPBE has no dispersion, so it binds large fragments too weakly. A star marks what is adsorbed. Each fragment is alone in its cell on a clean face, where a film that grows is crowded and rough. Energies are electronic, with no zero-point energy unless they say so. The slab is Mo108N54, with its lowest 108 atoms held, in a cell of 1.62 nm² by 27.5 Å, with a dipole correction. Its k-mesh is 2×2 shifted for structures and 2×2 shifted for energies, which are extrapolated from a Gaussian smearing of 0.2 eV. Each energy had a search for lower electronic states. rev-vdW-DF2's also tested for a magnet, and the other methods have spin only where it found one. Wavenumbers are with the slab held still, so by the reduced mass the stretch of a bond to one of its atoms is too low, by up to about half where that atom is much the lighter. Reactants and products are each at their lowest found, and apart, from runs that aren't among those timed here. Atoms count as bonded within 1.22 times the sum of their covalent radii plus 0.1 Å, and hollows of different stacking aren't told apart.", "search": "The learned potential PET-MAD began 32 scans, and refined the lowest, which it also tried at 24 other places. Another learned potential climbed from 32 copies of the lowest tops. DFT tried 2 of the lowest paths, and a lower one may exist. Moves between sites and conformers are taken to be faster than the step. One calculator jumped between all these structures, which is the likely cause of any warning on its trajectory's energy.", "known_errors": ["Against 15 barriers of small molecules on Ru, Rh, Ir and NiAl, derived from measurements (three are those of functionals that match molecular beams, one of them RPBE), the mean absolute error was 0.41 eV (46% of the mean size) in rev-vdW-DF2, 0.50 (55%) in r²SCAN+rVV10, 0.35 (39%) in optB88-vdW and 0.16 (18%) in RPBE. On average rev-vdW-DF2 put the 7 from the gas 0.56 eV (77%) too low, the 5 splittings on the surface 0.29 eV (31%) too low and the 3 recombinations 0.28 eV (22%) too high. In rev-vdW-DF2, 29 differences between them of over 0.2 eV (0.87 on average) were 58% off, and 86% had the right sign. So rev-vdW-DF2 missed our pass mark (0.2 eV and 25%, with differences under 50% off and 85% right in sign). RPBE met it. Trends between faces are barely tested. No measured case had a halogen, a precursor or a large ligand, or was on Mo or a silicide.", "In all 26 whole reactions that were checked against tabulated enthalpies (of metal halides, carbonyls and RuO₄), all four methods put the way from the gaseous precursor to the film too far uphill, by a mean 1.6 to 1.9 eV a molecule (47% to 57% of the mean size). Their spread doesn't show this error, and how it's shared among the steps is unknown.", "A random 162 steps were searched again on PET-MAD alone, about three times as hard and from another seed. In rev-vdW-DF2 its top was over 0.1 eV lower (about 14% of a typical barrier) in 24, and that much higher in 11. Only 10 of the lower ones were converged saddles that lead to the products, and those were at most 0.5 eV lower.", "As a test of the program alone, VASP made r²SCAN+rVV10 single points on the same structures for 1099 steps of smaller fragments without spin. Its barriers differed from our DFT code's by a mean 0.004 eV (0.6% of their mean size), and by at most 0.03."], "outcome": "On the lowest proposed path DFT found no saddle, and its start relaxed straight to the products. The top is no stationary point: DFT relaxed it with its reacting coordinates held where PET-MAD's path was highest, and with springs on any other bond within the adsorbate that was about to part.", "top_above_the_reactants_eV": {"rev-vdW-DF2": 0.0, "r²SCAN+rVV10": -0.03, "optB88-vdW": -0.07, "RPBE": -0.07, "range": "0.07 eV, of values near zero (0.07 eV without RPBE)"}, "reaction_energy_eV": {"rev-vdW-DF2": -0.48, "r²SCAN+rVV10": -0.46, "optB88-vdW": -0.45, "RPBE": -0.58, "range": "0.13 eV, 26% of their mean size (0.03 eV without RPBE)", "signs": "agree"}, "rates": {"about": "By transition-state theory, at kT/h over the highest in free energy of the top and the two sides, with no tunnelling, diffusion or count of equivalent paths. Where two fragments meet, a constant is per site, and is to be multiplied by both coverages. The adsorbate's atoms vibrate harmonically on a rigid slab, with imaginary modes and those under 50 cm⁻¹ raised to that, which understates the entropy of what is loosely bound.", "°C": [200, 300, 400], "forward": {"rev-vdW-DF2_zero_point_change_to_the_top_eV": 0.03, "rev-vdW-DF2_prefactor_over_the_top_at_300_°C_per_s": "4.5e+12", "log10_rate_constant_per_s": {"rev-vdW-DF2": [12.3, 12.4, 12.5], "r²SCAN+rVV10": [12.6, 12.6, 12.7], "optB88-vdW": [13.0, 13.0, 13.0], "RPBE": [13.0, 13.0, 13.0], "range": [0.7, 0.6, 0.5], "range_without_RPBE": [0.7, 0.6, 0.5]}}, "backward": {"rev-vdW-DF2_zero_point_change_to_the_top_eV": 0.01, "rev-vdW-DF2_prefactor_over_the_top_at_300_°C_per_s": "5.4e+12", "log10_rate_constant_per_s": {"rev-vdW-DF2": [7.6, 8.5, 9.2], "r²SCAN+rVV10": [8.0, 8.9, 9.5], "optB88-vdW": [8.5, 9.3, 9.9], "RPBE": [7.1, 8.2, 8.9], "range": [1.4, 1.1, 1.0], "range_without_RPBE": [0.9, 0.8, 0.7]}}}, "in_rev-vdW-DF2": {"apart": {"MoHCp2*": "Mo to 4 Mo; C to 1 Mo (×5); C to 2 Mo; H to 1 Mo", "MoH(Cp)*": "Mo to 4 Mo; C to 1 Mo; H to 1 Mo", "(Cp)*": "C to 1 Mo (×2); C to 2 Mo (×2); H to 1 Mo (×2)"}, "along_the_path": {"top": {"eV_against_the_top_on_the_structures_mesh": 0.0, "parting_Mo1–C8_Å": 3.19, "bonded": "Mo to 4 Mo; C to 1 Mo (×5); H to 1 Mo"}, "after": {"eV_against_the_top_on_the_structures_mesh": -0.36, "parting_Mo1–C8_Å": 3.82, "bonded": "Mo to 4 Mo; C to 1 Mo (×3); C to 2 Mo (×2); H to 1 Mo (×3)"}}, "at_the_top": {"bonds_to_the_slab_Å": {"Mo1–Mo(s)": [2.58, 2.66, 2.75, 3.01], "C2–Mo(s)": [2.29], "C4–Mo(s)": [2.59], "C6–Mo(s)": [2.56], "C8–Mo(s)": [2.25], "C10–Mo(s)": [2.28], "H22–Mo(s)": [1.87]}, "own_bonds_Å": {"C2–C4": 1.46, "C4–C6": 1.39, "C6–C8": 1.48, "C2–C10": 1.49, "C8–C10": 1.49, "Mo1–C12": 2.31, "Mo1–C14": 2.33, "C12–C14": 1.44, "Mo1–C16": 2.37, "C14–C16": 1.43, "Mo1–C18": 2.35, "C16–C18": 1.42, "Mo1–C20": 2.31, "C12–C20": 1.43, "C18–C20": 1.43, "Mo1–H22": 1.88}, "bader_charge_e": -0.94, "bader_charges_e": {"Mo1": 0.7, "C2": -0.21, "C4": -0.1, "C6": -0.13, "C8": -0.21, "C10": -0.25, "C12": -0.13, "C14": -0.2, "C16": -0.12, "C18": -0.13, "C20": -0.14}, "work_function_eV": {"clean": 4.16, "with_it": 3.76}, "d_band_centre_of_the_bonded_atoms_when_clean_eV": -0.32, "largest_move_of_a_slab_atom_Å": 0.17, "wavenumbers_cm-1": "41 79 94 103 128 134 143 149 178 244 266 295 312 334 339 507 518 542 563 568 589 692 747 757 767 772 782 793 795 812 846 859 865 895 913 916 972 983 990 1005 1034 1047 1060 1092 1172 1194 1229 1248 1270 1322 1327 1345 1363 1393 1398 1441 2675 2981 3007 3076 3092 3109 3123 3128 3136 3148", "structure_Å": "Mo1 0.00 0.00 1.54; C2 5.58 0.00 1.81; H3 6.40 -0.49 2.36; C4 5.18 1.36 2.16; H5 5.87 2.15 2.47; C6 3.80 1.48 2.15; H7 3.25 2.36 2.48; C8 3.17 0.18 1.88; H9 2.42 -0.14 2.60; C10 4.31 -0.74 1.60; H11 4.24 -1.80 1.99; C12 -1.57 -1.21 2.74; H13 -2.59 -1.37 2.42; C14 -0.45 -2.08 2.49; H15 -0.49 -3.08 2.03; C16 0.68 -1.56 3.20; H17 1.67 -2.01 3.21; C18 0.28 -0.37 3.85; H19 0.92 0.28 4.45; C20 -1.10 -0.14 3.57; H21 -1.70 0.70 3.92; H22 0.32 1.84 1.69; Mo(s) -1.86 -0.01 -0.25; Mo(s) 2.43 0.00 -0.24; Mo(s) 0.22 -2.10 -0.21; Mo(s) 0.22 2.03 -0.17; Mo(s) 6.49 0.00 -0.30; Mo(s) 4.51 2.16 -0.21; Mo(s) 4.47 -2.11 -0.22"}}, "notes": ["Whatever has over nine atoms other than H is in a wider cell than the rest. Each energy is taken against its own cell's clean slab.", "In optB88-vdW, RPBE the top lies below the reactants or the products, so the barrier is only the rise to the higher of those."], "doubts": ["Some of these results are doubtful; see the notes after them."], "notes_on_the_results": {"doubts": ["MoHCp2* has a ring that lies on the slab, and holds its Mo by only one carbon, so it's well on the way to splitting."]}, "run_times": ["a search for a fragment's poses with the learned potential PET-MAD (184 atoms): 2,629 s on 16 vCPUs (Intel Xeon).", "a search for a step's saddles with the learned potential PET-MAD (184 atoms): 2,153 s on 16 vCPUs (AMD EPYC).", "rev-vdW-DF2 search for a saddle and its ends in our DFT code, with the learned potential PET-MAD choosing the steps (184 atoms): 2,833 s on 16 vCPUs (AMD EPYC).", "rev-vdW-DF2 relaxation of a slab in our DFT code (162 atoms): 446 s on 16 vCPUs (Intel Xeon).", "rev-vdW-DF2 single point on a slab in our DFT code, with a search for lower electronic states, 3 runs (162 to 184 atoms): 73 to 807 s each on 16 vCPUs (AMD EPYC, Intel Xeon).", "r²SCAN+rVV10 single point on a slab in our DFT code, with a search for lower electronic states, 2 runs (162 to 184 atoms): 229 to 336 s each on 16 vCPUs (AMD EPYC, Intel Xeon).", "optB88-vdW single point on a slab in our DFT code, with a search for lower electronic states, 2 runs (162 to 184 atoms): 88 to 118 s each on 16 vCPUs (AMD EPYC, Intel Xeon).", "RPBE single point on a slab in our DFT code, with a search for lower electronic states, 2 runs (162 to 184 atoms): 68 to 80 s each on 16 vCPUs (AMD EPYC).", "searches for saddles and their ends with a learned potential, and not DFT (184 atoms): 48 s on one shared H100.", "rev-vdW-DF2 force constants of an adsorbate by finite differences in our DFT code, 4 runs (184 atoms): 1,534 to 3,799 s each on 16 vCPUs (AMD EPYC, Intel Xeon)."]}